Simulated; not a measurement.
{"formula": "GdCu2Si2", "space_group": "I4/mmm", "property": "plasma frequency and Fermi velocity", "method": {"name": "r²SCAN", "program": "The DFT code and BoltzTraP2 26.3.1", "known_error": "In our tests on 28 metals, its plasma frequencies missed the measured ones by 13% in the median and were mostly too high, most of all in the magnets Fe and FeSn, at 1.7 and 2.6 times the measured."}, "notes": ["BoltzTraP2 interpolated the bands from 2871 irreducible k-points. The sums over the Fermi surface are at 300 K, without spin–orbit coupling. The plasma frequency is Drude's, unscreened. All electrons are taken to have one mean free path λ, which isn't calculated. Correlations that make electrons heavier are left out.", "These are the figures of the magnetic order that is given, and can change much with that order.", "The remaining notes are on the crystal's structure and ground state.", "r²SCAN can choose the wrong magnetic order in a metal."], "structure": {"cell": {"a": 3.991, "c": 9.901}, "sites": [["Gd", "2a", 0, 0, 0], ["Cu", "4d", 0, 0.5, 0.25], ["Si", "4e", 0, 0, 0.3807]], "relaxed_in": "r²SCAN", "starting_structure": "a calculated one from the Materials Project"}, "values": {"plasma_frequency_eV": 4.77, "rms_fermi_velocity_1e5_m_per_s": 7.67, "resistivity_times_mean_free_path_1e-16_ohm_m2": 17.1, "lowest_plasma_frequency_eV": 4.73, "highest_plasma_frequency_eV": 4.79, "resistivity_times_mean_free_path_along_best_axis_1e-16_ohm_m2": 15.8, "resistivity_times_mean_free_path_along_worst_axis_1e-16_ohm_m2": 17.9}, "ground_state": {"method": "r²SCAN", "program": "dft", "energy_above_hull_meV_per_atom": 0, "magnetic_order": "antiferromagnetic"}, "notes_on_the_results": {"notes": ["The plasma frequency is 4.79 eV in the ab plane and 4.73 along c, with a root mean square of 4.77. On their own k-mesh, these sums have 0.23 states per eV and atom at the Fermi level.", "The resistivity times λ is 17.9 × 10⁻¹⁶ Ω m² in the ab plane and 15.8 along c, with a harmonic mean of 17.1."]}, "run_times": {"this_property": ["r²SCAN single point with band energies, 13 runs (10 atoms, 588 k-points, spin-polarised): from 21 s (bands at 134 k-points) to 41 s (bands at 507 k-points) on 16 vCPUs (AMD EPYC), summing to 6.7 min.", "BoltzTraP2, band interpolation and Boltzmann transport, 4 runs (10 atoms, 8 bands): from 18 s (396 irreducible k-points) to 81 s (2,871 irreducible k-points) on 4 vCPUs (AMD EPYC), summing to 2.4 min.", "Together these used 1.9 vCPU-hours."]}}